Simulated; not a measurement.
{"formula": "BeO", "crystal": "BeO", "space_group": "P6_3mc", "property": "how much a point defect lowers the lattice thermal conductivity", "of": {"defect": "B between the atoms", "charge": 3, "unpaired_electrons": 0, "masses_amu": {"B": 10.8}, "1e20_per_cm3_as_percent_of_the_atoms": 0.069}, "series": ["Defects between the atoms in BeO, at a charge of +3, as scatterers of heat", "B between the atoms in BeO, at each charge, as a scatterer of heat", "B between the atoms in different crystals, at a charge of +3, as a scatterer of heat"], "method": {"programs": "VASP 6.6.1 for the forces, phono3py 4.13 for three-phonon scattering and the Boltzmann equation, FourPhonon 1.3 for four-phonon scattering, and our own scripts for the sum over the three lowest branches, isotope scattering (by Tamura's formula), relaxations, force constants and T-matrix", "steps": ["The defect's spin and starting structure were taken from a separate search of ours in VASP, among several structures. ", "It was relaxed in r²SCAN in supercells of 72 and 192 sites, and from r²SCAN's structure in HSE06 and in PBEsol in 72, each at that method's own lattice constants, in a uniform background charge. Since one k-point can distort a defect in the small supercell, r²SCAN relaxed it there with 3 symmetric ones, and the force that one alone then leaves was taken out of the other two methods' relaxations. Its distances and stretching constants are given for the large supercell in r²SCAN, and for the small one in the other two.", "In each of those, force constants were calculated for the guest and its first neighbours, and for any far-moved or spin-bearing atoms and their neighbours, by moves of ±0.02 Å, with symmetry used for equivalent atoms. In r²SCAN's small supercell that was done for the nearest 23 atoms, out to about the second neighbours, and every method takes the outer ones' part from there. HSE06 and PBEsol take the change from the small supercell to the large one from r²SCAN. Further out, to about 7 Å, the change in the force constants comes from the defect's strain and the pure crystal's third-order constants.", "Each phonon's rate of scattering is the T-matrix's, which holds to all orders for one defect in an endless crystal (after Mingo and others, 2010). It's averaged over the defect's orientations, multiplied by the concentration, and added to the phonon's other rates. A rate that is given for a frequency is a weighted mean over the phonons within about 12% of it, each scaled to it as the fourth power (or within about 20% and as the square, for the pure crystal's). So near a sharp resonance it can be far from the rate at that very frequency. Mass and bonds interfere, so their separate parts don't add up to the whole. A resonance here is a frequency at which one scattering channel's phase shift rises through an odd multiple of π/2, where that channel scatters as strongly as it can. It may be sharp or very broad, and is counted only if the shift goes on by at least 0.1π before it falls back. The shifts are found with the crystal's spectrum smoothed over about 0.2% of its highest frequency, so a resonance that needs a sharper feature of that spectrum, such as a flat band's edge, isn't counted. In 200 tests on coarser grids of frequencies and wavevectors, 96% gave the same result within 3%. In the others the lowest resonance moved by up to 60%, or was found on only one grid.", "The pure crystal was relaxed in each method, at 0 K and with no thermal expansion. HSE06's was relaxed in r²SCAN with the hybrid's change in the forces and stress added, as found in a supercell of 72 atoms.", "Its harmonic force constants come from moving each atom by ±0.02 Å, in r²SCAN in a supercell of 192 atoms. HSE06's and PBEsol's are those, plus the method's own difference from r²SCAN in 72 atoms. Each supercell has one k-point, away from Γ, and a cutoff of 420 eV. The dipoles' long-range part has VASP's Born charges in PBEsol, and the electronic permittivity in r²SCAN from our DFT code. It's multiplied by 0.97 in HSE06 and 0.87 in PBEsol, as fitted to their distant force constants.", "Its third- and fourth-order constants were fitted to the forces in small, randomly shaken supercells, in r²SCAN and in PBEsol. HSE06 has no fit of its own. It takes r²SCAN's, with the third order multiplied by 1.06, the ratio of the two methods' cubic forces in one shaken supercell.", "The conductivity is the lattice's alone, with three-phonon, four-phonon and natural isotope scattering, and is a mean over directions unless one is named. Relaxation times were summed over a mesh of 10,625 wavevectors, except in the three lowest branches, which our own script summed over 6,000 distinct ones that crowd towards Γ. There the three- and four-phonon rates are interpolated, with the three-phonon ones near Γ calculated on meshes two and four times as fine. For longer waves than were calculated, both are taken to fall as the square of the frequency. What the full solution of the Boltzmann equation adds to the relaxation times' result was taken from a mesh of 2,025 wavevectors, and the tunnelling between branches was added."], "known_error": "This method missed our pass mark against measurements at 300 K. For 11 impurities that give few free carriers, r²SCAN's added thermal resistivity is typically off by a factor of 1.6, either way, where the mark was 1.5. The worst three are off by 2.5 to 3, and the conductivity itself typically by 22%. Of 21 pairs of their samples that differ clearly, 15 are in the right order. A twelfth impurity gave no result. No oxide or interstitial is in that check. It's much worse for dopants that give free carriers. For five in Si, 3C-SiC and GaN, the measured added resistivity is typically four times r²SCAN's, and can be far more, probably because the carriers' own scattering is left out. So these values aren't those of a crystal with that many free carriers. The change in the force constants is cut off beyond the nearest atoms, in every method alike. Against r²SCAN's own forces for a frozen sound wave, on ten dopants, that put the bonds' part of the scattering off by about 10% in the middle of the acoustic band, and by a typical factor of 1.5 (2.7 at worst) at the lowest frequencies tested, either way. Against published calculations of 12 defects, r²SCAN's added resistivity is within 40% for nine. For three shallow dopants it's about two to four times smaller than theirs, which we haven't explained."}, "structure": {"host": {"sites_in_r²SCAN": [["Be", "2b", 0.3333, 0.6667, 0.0001], ["O", "2b", 0.3333, 0.6667, 0.3779]], "starting_structure": "a measured one from the Crystallography Open Database"}, "the_guest's_place_in_r²SCAN_as_fractions_of_the_cell": [0.658, 0.347, 0.524], "nearby_atoms_in_r²SCAN_in_Å_from_the_guest_with_x_along_a_and_y_in_the_plane_of_a_and_b": [["B", 0.0, 0.0, 0.0], ["O", 0.04, 0.0, 1.46], ["O", -1.19, 0.68, -0.57], ["O", 0.06, -1.45, -0.47], ["O", 1.27, 0.64, -0.62], ["Be", 1.05, -1.12, -1.62], ["Be", -1.35, 0.78, 2.11], ["Be", 1.42, 0.78, 2.1], ["Be", 0.03, -1.63, 2.11], ["Be", -1.29, 2.34, -0.07], ["Be", -2.68, -0.07, -0.07], ["Be", -1.3, 0.73, -2.29], ["Be", -1.35, -2.38, -0.08], ["Be", 1.38, 2.37, -0.07], ["Be", 2.77, -0.02, -0.05], ["O", 0.11, -0.1, -2.79], ["Be", 1.43, -2.46, 0.05], ["Be", 1.43, 0.85, -2.39]]}, "notes": {"on all the methods": ["These values are for this defect alone, spread at random, with no clusters or precipitates. The higher concentrations may be far more than the crystal can dissolve.", "A charged defect comes with free carriers or with other defects that balance its charge, and their own scattering is left out, as is any heat that carriers conduct. For a shallow dopant, the free carriers can scatter more than the dopant does.", "The charge's pull on the ions is included only within the supercell. In 16 tests in r²SCAN, carrying it on to 11 Å by Coulomb's law typically raised the added resistivity by about 10% (from −4 to +21%), so it's probably a little low here, unless other charges screen that pull. The rates at the lowest frequencies typically rose by half, and at most nearly threefold, while some others fell. In 56 more tests it moved the lowest resonance by over 10% in about a tenth, and at most by a factor of two.", "Spin–orbit coupling is left out.", "In r²SCAN, the added resistivity at 1e20 per cm³ changes by 1.2% without the finest mesh of wavevectors, by relaxation times, and by 2% if the second neighbours' own force constants come from the strain alone.", "The pure crystal's own force constants and scattering rates were calculated once beforehand, in 112 core-hours, which the runs below leave out.", "VASP prints its BRMIX warning once in a charged cell's first, rough run, since that starts from neutral atoms' density. That one is harmless."]}, "run_times": ["r²SCAN relaxation in VASP, 3 runs (73 atoms): 151 to 843 s each on 32 vCPUs (AMD EPYC, Intel Xeon).", "r²SCAN relaxation in VASP, 3 runs (73 to 193 atoms): 58 to 1,578 s each on 16 vCPUs (AMD EPYC, Intel Xeon).", "r²SCAN force constants in VASP, 8 runs (73 to 193 atoms): 749 to 3,378 s each on 16 vCPUs (AMD EPYC, Intel Xeon).", "the change in the force constants, and the supercell's stability, 8 runs: 1 to 3 s each on 4 vCPUs (AMD EPYC, Intel Xeon).", "the T-matrix, and the Boltzmann equation in phono3py, 3 runs: 234 to 265 s each on 16 vCPUs (Intel Xeon).", "the scattering's phase shifts, for any resonances, 3 runs: 59 to 78 s each on 16 vCPUs (AMD EPYC, Intel Xeon).", "HSE06 relaxation in VASP (73 atoms): 291 s on 16 vCPUs (AMD EPYC).", "HSE06 force constants in VASP, 2 runs (73 atoms): 1,644 to 2,926 s each on 16 vCPUs (Intel Xeon).", "PBEsol relaxation in VASP (73 atoms): 96 s on 16 vCPUs (Intel Xeon).", "PBEsol force constants in VASP (73 atoms): 749 s on 16 vCPUs (Intel Xeon)."]}